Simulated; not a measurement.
{"formula": "CuAlSiSe4", "space_group": "I-4", "property": "dielectric response", "method": {"name": "r²SCAN perturbation theory, at 0 K", "program": "dft", "known_error": "In our tests against measurements, in r²SCAN, electronic permittivities over 5, in transition metals' compounds, were typically 16% too high (12 crystals), and static ones under 20 in those compounds were 13% off (10, mostly measured at room temperature)."}, "notes": ["Our six compounds of Cu had electronic permittivities 15 to 38% too high.", "The indices and the reflectance, at normal incidence, hold well below the gap and above the vibrations, and the polarisability is by Clausius and Mossotti's relation. A single permittivity is a mean over directions, and the single index and the reflectance follow from the mean electronic permittivity. The principal indices are listed lowest first, and the birefringence is their spread.", "Tensors have x along a and y in the plane of a and b, and a Born tensor is that of the atom at its site's listed position, with a row for each direction of the field.", "The listed frequencies are harmonic, at Γ and transverse, with each degenerate set given once. Stability away from Γ wasn't calculated.", "The static permittivity is for a cell that keeps its shape, so it leaves out any part from a piezoelectric strain.", "The remaining notes are on the crystal's structure and ground state.", "r²SCAN puts Cu's and Ag's filled d levels too high, so such a compound's gap is typically 0.6 to 1.1 eV too narrow, and can close."], "caution": "Some of these results are doubtful; see the notes after them.", "values": {"static_permittivity": 8.58, "electronic_permittivity": 6.59, "ionic_permittivity": 1.99, "refractive_index": 2.57, "principal_refractive_indices": [2.553, 2.553, 2.597], "birefringence": 0.044, "reflectance_below_the_gap": 0.193, "electronic_polarisability_Å3_per_formula_unit": 25.3, "static_permittivity_tensor": [[8.3, 0, 0], [0, 8.3, 0], [0, 0, 9.13]], "electronic_permittivity_tensor": [[6.52, 0, 0], [0, 6.52, 0], [0, 0, 6.74]], "born_charges_e": [{"site": "Cu", "mean": 0.77, "tensor": [[0.83, -0.08, 0], [0.08, 0.83, 0], [0, 0, 0.63]]}, {"site": "Al", "mean": 2.6, "tensor": [[2.63, -0.71, 0], [0.71, 2.63, 0], [0, 0, 2.53]]}, {"site": "Si", "mean": 2.73, "tensor": [[2.5, 0.15, 0], [-0.15, 2.5, 0], [0, 0, 3.18]]}, {"site": "Se", "mean": -1.52, "tensor": [[-1.21, 0.09, -0.06], [-0.24, -1.77, 0.7], [-0.17, 0.75, -1.58]]}], "infrared_active_frequencies_cm-1": [74, 102, 128, 151, 177, 193, 335, 342, 387, 417], "permittivity_that_each_adds": [0.15, 0.02, 0.05, 0.1, 0.07, 0.06, 0.56, 0.61, 0.06, 0.31], "other_optical_frequencies_cm-1": [140, 186, 223], "highest_polar_longitudinal_frequency_cm-1": 436}, "structure": {"cell": {"a": 5.627, "c": 10.281}, "sites": [["Cu", "2a", 0, 0, 0], ["Al", "2b", 0, 0, 0.5], ["Si", "2c", 0, 0.5, 0.25], ["Se", "8g", 0.2443, 0.2537, 0.367]], "relaxed_in": "r²SCAN", "starting_structure": "a calculated one, made by putting other elements into a structure from the Materials Project or the Crystallography Open Database and relaxing it with the learned potential PET-OMat"}, "ground_state": {"method": "r²SCAN", "program": "dft", "energy_above_hull_meV_per_atom": 9, "magnetic_order": "none"}, "notes_on_the_results": {"notes": ["The k-mesh may be coarse for the vibrations. It wasn't refined further, since a small error in their forces would change the static permittivity by under 4%.", "Of the 1.99 that the ions add to the mean permittivity, 0.61 comes from the vibration at 342 cm⁻¹ (kinetic energy 75% Al and 21% Se), 0.56 from that at 335 cm⁻¹ (55% Al, 29% Se and 16% Si) and 0.31 from that at 417 cm⁻¹ (79% Si and 15% Se). The lowest vibration that adds 0.1 or more is at 74 cm⁻¹ (63% Se and 33% Cu), and adds 0.15. The polar vibrations' mean frequency, weighted by what each adds and taken over inverse squares, is 195 cm⁻¹.", "The lowest optical vibration's kinetic energy is 63% Se and 33% Cu, and the highest one's 79% Si and 15% Se."]}, "run_times": {"this_property": ["r²SCAN DFPT Γ-point phonons, permittivity and Born charges with their ground state (7 atoms, 5×5×5 k-mesh, further k-points of its own for the field's response): 26 s on 16 vCPUs (AMD EPYC)."]}}